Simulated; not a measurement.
{"formula": "NiPt2O6", "space_group": "P-31m", "property": "Bader charges", "method": {"name": "r²SCAN+U (U = 2.4 eV on Ni), with Bader's analysis of the density", "program": "our DFT code", "known_error": "In our tests on over 100 crystals, our DFT code's and VASP's mean charges of an element differed by 0.01 e in the median, and by about 0.3 e at most, in perchlorates, where our DFT code's match a calculation with all the electrons."}, "notes": ["A Bader charge is not an oxidation state: in a salt it's usually smaller, and in an alloy it also counts how the atoms share the space.", "Our own script averages the atoms' charges, and gives any maximum of the density on a bond between two like atoms of a non-metal or metalloid to those atoms.", "Electrons between the atoms, as in an electride, count as an atom's unless the density has a maximum there.", "The values leave out spin–orbit coupling.", "The remaining notes are on the crystal's structure and ground state.", "r²SCAN+U can choose the wrong magnetic order, or give one to a crystal that really has none."], "caution": "The crystal's structure or ground state is in some doubt; see the notes after the results.", "values": {"mean_charges_e": {"Ni": 1.43, "Pt": 1.8, "O": -0.84}, "mean_basin_volumes_Å3": {"Ni": 9.1, "Pt": 11.8, "O": 10.6}}, "structure": {"cell": {"a": 5.139, "c": 4.208}, "sites": [["Ni", "1a", 0, 0, 0], ["Pt", "2d", "1/3", "2/3", 0.5], ["O", "6k", 0.346, 0, 0.2518]], "relaxed_in": "r²SCAN+U (U = 2.4 eV on Ni)", "starting_structure": "a calculated one from the Alexandria database"}, "ground_state": {"method": "r²SCAN+U", "program": "our DFT code", "energy_above_hull_meV_per_atom": 77, "magnetic_order": "ferromagnetic"}, "notes_on_the_results": {"notes": ["The remaining notes are on the crystal's structure and ground state.", "The Ni ions lie on a symmetry axis and, by a rough count from the net moment, may have their d level partly filled. Uniform strains that split it led to no clearly lower state, but no run started from a Jahn–Teller distortion that alternates from ion to ion. So r²SCAN+U could have missed a gap that needs such a distortion, or an order of the orbitals or charges.", "The crystal comes out as a metal with its U, which suits insulators: a U favours moments, and an order of charges or orbitals that would open a gap can be missed.", "Spin–orbit coupling takes the ground state's density of states at the Fermi level from 0.32 to 0.40 per eV per atom."]}, "run_times": {"this_property": ["Our DFT code, r²SCAN+U single point with Bader charges (9 atoms, 1,200 k-points, spin-polarised): 30 s on 16 vCPUs (AMD EPYC)."]}}